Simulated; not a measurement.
{"formula": "Mg2Pd5", "space_group": "C2/c", "property": "orbital make-up of the electronic states", "method": {"name": "r²SCAN, with Löwdin's projections of the states", "program": "our DFT code", "known_error": "In our tests on 61 crystals, our DFT code and VASP agreed within 0.05 eV on a centre and 1 point on a share nine times in ten, but another choice of orbitals often changes a share by 10 to 60% of itself, and typically moves a centre by 0.1 eV, or by 0.3 for an early metal's d and 0.7 for a metal's p."}, "notes": ["Our DFT code projects the states on free atoms' orbitals, made orthogonal by Löwdin's method, and our own script averages over energy, so counts and shares are approximate.", "A shell's centre is the mean energy of the middle 80% of its filled states, over all its element's atoms, and its marks are the means around their 10% and 90% points. Its count includes its share of the bonds, so a formally empty shell has one too.", "Energies are from the Fermi level, and states are counted down to −12 eV. A shell may have gaps between its marks, so its centre is a mean and needn't be a level. Weight in a distant band can pull a mark far out, and the centre too.", "Densities of states are of both spins, and are converged to about 5%, except beside narrow peaks and in dips. Those at the Fermi level are averaged over about 0.1 eV, so beside a steep edge they take in its tail.", "The rest of the states lies in shells that aren't named, such as most elements' outer s, or in no orbital, as between the atoms. Most metals' empty p shells aren't projected on, so their neighbours' counts and shares take in part of that weight."], "values": {"filled_shells": {"Pd 4d": {"electrons_per_atom": 9.5, "centre_eV": -2.56, "lower_mark_eV": -4.3, "upper_mark_eV": -0.8}}, "states_at_the_fermi_level_per_eV_per_atom": 0.35, "mean_states_per_eV_per_atom_in_ranges_from_the_fermi_level": {"−1.5 to 0 eV": 1.23, "−0.3 to 0 eV": 0.47, "0 to 0.3 eV": 0.29, "0 to 1.5 eV": 0.31}, "shares_at_the_fermi_level_percent": {"Pd 4d": 65, "the rest": 35}, "states_at_the_fermi_level_per_eV_per_atom_of_its_element": {"Pd 4d": 0.32}}, "structure": {"cell": {"a": 12.483, "b": 4.721, "c": 7.297, "beta": 94.51}, "sites": [["Mg", "8f", 0.0789, 0.191, 0.1038], ["Pd", "4e", 0, 0.6915, 0.25], ["Pd", "8f", 0.1397, 0.3172, 0.4601], ["Pd", "8f", 0.2142, 0.1769, 0.8182]], "relaxed_in": "r²SCAN", "starting_structure": "a calculated one from the Alexandria database"}, "ground_state": {"method": "r²SCAN", "program": "our DFT code", "energy_above_hull_meV_per_atom": 29, "magnetic_order": "none"}, "notes_on_the_results": {"notes": ["Within 1.5 eV of the Fermi level the density of states, per eV and atom and averaged over about 0.1 eV, is highest (1.68) at the lower end of that range. Within 1.5 eV of the Fermi level it is lowest (0.27) at +0.20 eV."]}, "run_times": {"this_property": ["Our DFT code, r²SCAN single point with density of states (14 atoms, 320 k-points, 2,025-point k-mesh for the density of states): 2.1 min on 16 vCPUs (Intel Xeon)."]}}